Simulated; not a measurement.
{"material": "amorphous Ta₆₃Al₂₄La₁₃ oxide", "nominal_atomic_percent": {"Al": 7.67, "La": 4.15, "O": 68.05, "Ta": 20.13}, "how_its_cells_were_made": "The learned potential PET-MAD-S 1.6 cooled 6 melts of about 100 atoms (starting temperature 4000 to 4400 K) at 88 to 96 K/ps, with its pressure corrected to DFT's, to 45% of their starting temperature, and then to 300 K in a few ps. VASP, in r²SCAN+rVV10 without spin, then relaxed each glass's atoms and volume at 0 K. Springs kept the hot anions from pairing. So fast a quench leaves more disorder than a real glass has, and the composition may really crystallise or unmix.", "cell": "Number 5 of 6. One cell's values scatter about the glass's.", "atoms_in_the_cell": {"Al": 7, "La": 4, "O": 69, "Ta": 21}, "structure": {"method": "A learned potential's quench, last relaxed in r²SCAN+rVV10 by our DFT code.", "cubic_cell_side_angstrom": 11.254, "positions_angstrom": {"Al": [[0.56, 1.33, 9.82], [8.28, 8.19, 8.88], [1.63, 10.17, 8.01], [11.1, 9.16, 9.76], [1.13, 10.03, 1.45], [6.87, 0.43, 10.27], [7.72, 5.18, 7.89]], "La": [[3.8, 1.54, 10.85], [7.09, 9.63, 6.18], [10.68, 3.57, 4.78], [9.06, 5.43, 1.38]], "O": [[9.7, 7.78, 4.86], [3.15, 9.81, 4.11], [0.33, 0.24, 2.41], [2.17, 3.22, 6.35], [4.3, 7.99, 7.43], [10.92, 6.84, 1.72], [6.73, 8.92, 8.6], [10.59, 6.31, 7.16], [5.45, 10.4, 4.49], [7.77, 10.77, 0.19], [8.26, 3.26, 4.78], [7.11, 3.4, 7.71], [3.26, 4.43, 3.95], [7.14, 6.1, 3.02], [9.31, 9.22, 9.84], [2.83, 2.67, 1.81], [7.87, 5.79, 6.22], [11.21, 9.85, 5.36], [4.39, 6.88, 4.57], [9.23, 9.91, 2.45], [0.74, 4.57, 8.5], [0.41, 8.9, 7.98], [9.01, 8.61, 7.31], [1.92, 8.47, 0.83], [9.25, 4.24, 8.25], [1.47, 2.21, 4.04], [9.47, 1.77, 6.57], [4.56, 7.69, 9.9], [10.27, 4.79, 10.78], [11.08, 3.37, 2.24], [5.22, 0.65, 1.58], [5.15, 8.94, 2.3], [3.03, 10.01, 9.0], [5.41, 3.41, 2.47], [6.94, 7.98, 4.52], [3.87, 1.4, 6.37], [9.99, 1.3, 4.0], [11.0, 9.75, 0.28], [3.23, 5.54, 6.89], [0.98, 5.25, 4.9], [6.35, 1.93, 11.05], [6.04, 5.71, 8.29], [1.96, 2.21, 9.14], [5.02, 10.4, 7.15], [4.35, 3.81, 0.0], [2.21, 5.35, 1.25], [7.66, 0.96, 8.8], [3.18, 5.18, 9.34], [5.31, 10.93, 9.96], [6.67, 1.13, 6.11], [11.16, 7.3, 9.86], [1.1, 1.45, 0.21], [4.99, 3.51, 5.59], [8.54, 6.46, 9.01], [10.26, 1.96, 9.4], [3.84, 1.0, 3.99], [2.26, 10.27, 6.32], [0.59, 10.92, 9.24], [8.73, 10.71, 4.98], [8.25, 7.81, 0.73], [8.11, 3.3, 1.44], [4.73, 6.11, 1.95], [0.55, 9.25, 3.04], [2.1, 7.31, 3.57], [1.47, 7.61, 5.93], [2.8, 10.79, 1.61], [7.28, 1.17, 3.14], [9.54, 5.36, 3.75], [4.35, 2.91, 8.39]], "Ta": [[9.0, 9.44, 0.59], [5.57, 7.28, 3.2], [8.88, 2.3, 8.22], [5.56, 2.53, 7.0], [4.39, 10.67, 2.64], [8.3, 6.47, 4.59], [1.58, 9.0, 4.65], [8.12, 1.47, 4.8], [3.89, 4.38, 1.63], [4.38, 6.41, 8.47], [10.27, 10.66, 3.78], [1.44, 6.97, 1.77], [10.62, 7.98, 6.57], [1.02, 2.05, 2.05], [10.5, 5.66, 9.22], [2.62, 5.96, 5.12], [2.42, 3.84, 8.22], [4.02, 10.92, 5.65], [6.66, 2.27, 1.69], [3.17, 2.67, 4.82], [4.79, 9.33, 8.92]]}}, "density": {"method": "The volume that VASP's r²SCAN+rVV10 gave after the learned potential's quench.", "known_error": "It was 4% from the measured density (root mean square) in 45 oxide glasses and dense films.", "g_per_cm3": 6.58}, "thermal_conductivity": {"method": "Calculated by the harmonic theory of Allen and Feldman, in r²SCAN+rVV10 without spin, by our plane-wave PAW DFT code. That relaxed the cell's atoms again at its volume, to 0.003 eV/Å, and found its force constants by perturbation theory, at 500 eV and Γ. They were interpolated to 4×4×4 wavevectors, with the long-ranged forces of the Born charges. A mode's diffusivity sums its couplings to the others by the heat flux, and we gave that sum's delta function a Gaussian's standard deviation of 1.1 meV, which is four spacings of the lower half of the modes. The modes have Bose–Einstein statistics, and the structure is frozen at every temperature. Anharmonicity, the long free paths of sound waves, any electrons' heat and a film's interfaces are left out.", "known_error": "It usually reads low, and it failed its check on films. For about 55 bulk oxide glasses at room temperature, it gave a median 0.8 of the measured value, and 0.65 to 1.1 for eight in ten. About a quarter of those were measured as diffusivities, which we multiplied by our own heat capacities. For 19 oxide and nitride films the median was 0.8 too, but that range was 0.5 to 1.6, and it predicted the changes between one laboratory's films no better than assuming none. In–Zn and In–Ga–Zn oxides read 0.45 to 0.75, and no oxide of Hf or Zr could be checked. Other temperatures are nearly unchecked, and the cold values can be much lower still, as Si₃N₄'s was at 100 K.", "at_300_k_w_per_m_k": 0.64, "along_x_y_and_z_at_300_k_w_per_m_k": [0.68, 0.682, 0.557], "by_temperature_w_per_m_k": {"100 K": 0.34, "150 K": 0.453, "200 K": 0.534, "250 K": 0.595, "300 K": 0.64, "400 K": 0.699, "500 K": 0.734, "600 K": 0.756}}, "dielectric_response": {"method": "Perturbation theory in r²SCAN+rVV10 by our DFT code, on a shifted 2×2×2 mesh, with the ions' part from the harmonic modes at Γ. One soft mode can dominate that part in a cell.", "known_error": "These weren't themselves checked against measurements. In 356 oxide cells both constants were a median 2% above those of a method in VASP, whose static constant erred by about 25% against measured oxides. That one was 1.6 to 1.8 times too high for five of nine films with much La or Zr, and only 0.4 to 0.6 of the four highest measured constants, those of Nb₂O₅, SrTa₂O₆, LaLuO₃ and a bismuth borate.", "electronic_dielectric_constant": 3.74, "static_dielectric_constant": 15.1, "mean_born_charges_e": {"Al": 3.22, "La": 4.51, "O": -2.23, "Ta": 5.4}}, "run_times": ["r²SCAN+rVV10 relaxation, perturbation theory with a field and Allen–Feldman sums in our DFT code (101 atoms): 601 s on 16 vCPUs (AMD EPYC)."]}